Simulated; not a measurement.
{"formula": "C11H11IN2O2", "space_group": "P-1", "property": "refractive index and optical absorption", "method": {"name": "r²SCAN+rVV10 by independent particles, moved to HSE06's gap, without excitons, local fields, phonons or spin–orbit coupling", "program": "dft", "known_error": "In our tests on three crystals of molecules or rare-gas atoms the refractive index was 6 to 9% too high, partly because their relaxed cells are denser than the measured ones."}, "notes": ["Local fields, which are strong in a molecule or a molecular ion, would lower the index most along its bonds, and can halve the birefringence, though they hardly changed a carbonate's. If p, d or f levels of I form a band edge, spin–orbit coupling mixes them, which can brighten a weak or forbidden transition, though not one that parity forbids, and can shrink the spread between polarisations.", "The onsets rest on HSE06's gap, which is too narrow in such crystals, and leave out excitons, which lower a real edge and so take back much of that error, or reverse it. In our two tests, that gap lay 0.3 and 0.4 eV above the measured edge of absorption.", "Coordinates of k are in the reciprocal axes of the conventional cell.", "The remaining notes are on the crystal's structure and ground state.", "In a crystal of molecules, the gap in r²SCAN+rVV10 was typically 35 to 45% narrower than by G₀W₀ in our tests."], "structure": {"cell": {"a": 7.917, "b": 7.768, "c": 10.94, "alpha": 90, "beta": 77.79, "gamma": 57.87}, "sites": [["C", "2i", 0.1378, 0.0815, 0.1636], ["C", "2i", 0.1669, 0.9339, 0.2568], ["C", "2i", 0.2154, 0.7284, 0.219], ["C", "2i", 0.215, 0.4768, 0.0698], ["C", "2i", 0.2373, 0.6547, 0.0885], ["C", "2i", 0.2425, 0.323, 0.4714], ["C", "2i", 0.2557, 0.4901, 0.4992], ["C", "2i", 0.2651, 0.1882, 0.5588], ["C", "2i", 0.2927, 0.5209, 0.6138], ["C", "2i", 0.3023, 0.2191, 0.6732], ["C", "2i", 0.3173, 0.3845, 0.701], ["H", "2i", 0.0296, 0.0971, 0.11], ["H", "2i", 0.0832, 0.2287, 0.2151], ["H", "2i", 0.0999, 0.4816, 0.147], ["H", "2i", 0.2023, 0.7737, 0.4436], ["H", "2i", 0.1746, 0.4786, 0.9806], ["H", "2i", 0.2109, 0.3009, 0.3833], ["H", "2i", 0.2836, 0.027, 0.0948], ["H", "2i", 0.2511, 0.0612, 0.5372], ["H", "2i", 0.3028, 0.6513, 0.6351], ["H", "2i", 0.3476, 0.4096, 0.7892], ["H", "2i", 0.3621, 0.3335, 0.0658], ["O", "2i", 0.143, 0.9892, 0.3691], ["O", "2i", 0.2738, 0.7331, -0.0022], ["N", "2i", 0.2302, 0.6323, 0.4153], ["N", "2i", 0.2356, 0.5937, 0.299], ["I", "2i", 0.3251, 0.0158, 0.8045]], "relaxed_in": "r²SCAN+rVV10", "starting_structure": "a measured one from the Crystallography Open Database"}, "values": {"refractive_index_at_long_wavelengths": 1.94, "electronic_permittivity": 3.76, "refractive_index_at_589_nm": 2.12, "refractive_index_at_589_nm_by_polarisation": {"nearly perpendicular to the bc plane": 1.61, "at 36° from b": 1.89, "at 36° from c": 2.7}, "birefringence_at_long_wavelengths": 0.744, "birefringence_at_589_nm": 1.091, "abbe_number": null, "onset_of_direct_absorption_at_1_per_μm_eV": 2.74, "onset_above_band_gap_eV": 0.05, "onset_of_direct_absorption_at_10_per_μm_eV": 2.81, "direct_absorption_at_589_nm_per_μm": 0, "efficiency_of_an_ideal_solar_cell_0.5_μm_thick_by_direct_absorption_percent": 7.7}, "ground_state": {"method": "r²SCAN+rVV10", "program": "dft", "energy_above_hull_meV_per_atom": 292, "magnetic_order": "none"}, "notes_on_the_results": {"notes": ["Every transition is moved up by 0.69 eV, which makes the least direct gap 2.74 eV, as in HSE06. The band gap in HSE06 is 2.69 eV, and without phonons nothing is absorbed between the two.", "The transition across r²SCAN+rVV10's least direct gap, at a point near k = (0.07, 0.13, 0.33), is weak: its Kane energy 2|p|²/m is 0.27 eV, as a mean over polarisations. No transition at that point up to 3.0 eV higher has a mean Kane energy of 1 eV. But absorption is strong just above that gap, so the transition across the least direct gap doesn't describe the edge.", "Some polarisation reaches 1 per μm at 2.74 eV, and each has done so by 3.27 eV. But they don't all reach it at once until 3.93 eV.", "Up to 10 eV, the mean ε₂, smoothed by 0.1 eV, has 5 peaks, of which the lowest in energy and the most prominent are 6.8 at 3.1 eV, 1.9 at 4.6 eV, 2.4 at 6.7 eV and 4.9 at 8.1 eV.", "The mean index rises by 0.2829 from 656 to 486 nm, for an Abbe number of 4.0, which doesn't count, since the crystal absorbs at or near those wavelengths.", "Sunlight (AM1.5G) offers 4.1 mA/cm² above the band gap of 2.69 eV, of which a film 500 nm thick on a mirror, with no reflection at its front, absorbs 3.5. With only the radiative loss of a perfect absorber with that gap, a film's efficiency would be 7.7%.", "The remaining notes are on the crystal's structure and ground state.", "Its volume ends 10% smaller than in the measured structure from which it began. The calculation leaves out thermal and zero-point expansion."]}, "run_times": {"this_property": ["HSE06 single point with band energies (54 atoms, 18 k-points, bands at 7 k-points): 71 s on 32 vCPUs (Intel Xeon).", "r²SCAN+rVV10 single point with independent-particle optics (54 atoms, 48 k-points, 227 bands, k·p interpolation between the k-points): 58 s on 16 vCPUs (AMD EPYC).", "r²SCAN+rVV10 single point with independent-particle optics (54 atoms, 48 k-points, 1 k-point for the optics, 71 empty bands): 33 s on 16 vCPUs (AMD EPYC).", "Together these used 62 vCPU-minutes."]}}